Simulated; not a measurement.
{"formula": "MgCdSe2", "space_group": "Cm", "property": "relaxed structure and formation energy", "method": {"name": "r²SCAN+rVV10", "program": "dft", "known_error": "On compounds with a large volume per atom in our tests, it missed measured formation enthalpies by 0.06 eV per atom and volumes by 1.7% on average. Its competing phases and elements may have used one too. Put on one zero, their energies agreed within 0.13 meV per atom in nine of ten, but about one magnetic run in fifty ended in another state."}, "notes": ["A learned potential took the relaxation's first steps, and DFT finished it. No distortion of lower symmetry was looked for, except any that an order of spins or orbitals brings, so the crystal may be unstable against one.", "The hull is built from a list of measured and predicted phases of these elements, in the same method. Most of those were relaxed by a learned potential and then loosely by DFT, which in a few left the potential's cell as it was.", "A label such as Mg1 counts that element's sites, in the structure's order.", "The formation energy is relative to hcp Mg, hcp Cd and trigonal Se.", "The gap in r²SCAN+rVV10 is typically 20 to 30% too narrow, by our tests."], "values": {"formation_energy_eV_per_atom": -1.086, "energy_above_hull_meV_per_atom": 13, "cohesive_energy_eV_per_atom": 3.22, "band_gap_eV": 2.02, "gap_is_direct": true, "least_direct_gap_eV": 2.02, "density_g_per_cm3": 4.5, "volume_Å3_per_atom": 27.16, "magnetic_order": "none", "dimensions_of_bonding": 3, "is_polar": true, "nearest_neighbours_Å": {"Mg–Se": 2.56, "Cd–Se": 2.64}, "neighbours": {"Mg1 and Mg2": "4 Se at 2.56 to 2.57 Å [MgSe₄ tetrahedron]", "Cd1 and Cd2": "4 Se at 2.64 to 2.65 Å [CdSe₄ tetrahedron]", "Se1 and Se3": "2 Mg at 2.56 to 2.57 Å and 2 Cd at 2.64 to 2.65 Å", "Se2": "1 Mg at 2.56 Å and 3 Cd at 2.64 Å", "Se4": "3 Mg (1 at 2.56 and 2 at 2.57 Å) and 1 Cd at 2.65 Å"}, "lowest_mixture_of_other_formulas": [{"formula": "CdSe", "space_group": "P6_3mc", "share_of_atoms": 0.5, "formation_energy_eV_per_atom": -0.726, "structure_is_from": "the Materials Project"}, {"formula": "MgSe", "space_group": "Fm-3m", "share_of_atoms": 0.5, "formation_energy_eV_per_atom": -1.473, "structure_is_from": "the Materials Project"}], "energy_above_that_mixture_meV_per_atom": 13}, "structure": {"cell": {"a": 14.108, "b": 4.259, "c": 7.348, "beta": 100.14}, "sites": [["Mg", "2a", 0, 0, 0], ["Mg", "2a", 0.2521, 0, 0.752], ["Cd", "2a", 0.5024, 0, 0.5028], ["Cd", "2a", 0.7501, 0, 0.2446], ["Se", "2a", 0.068, 0, 0.6984], ["Se", "2a", 0.312, 0, 0.4428], ["Se", "2a", 0.5593, 0, 0.1789], ["Se", "2a", 0.8154, 0, 0.9283]], "relaxed_in": "r²SCAN+rVV10", "before_relaxation": {"source": "a calculated one from the Alexandria database", "space_group": "Cm", "cell": {"a": 14.306, "b": 4.315, "c": 7.451, "beta": 100.13}, "sites": [["Mg", "2a", 0, 0, 0], ["Mg", "2a", 0.2527, 0, 0.7536], ["Cd", "2a", 0.5026, 0, 0.5036], ["Cd", "2a", 0.75, 0, 0.2456], ["Se", "2a", 0.0686, 0, 0.6997], ["Se", "2a", 0.3122, 0, 0.4443], ["Se", "2a", 0.5592, 0, 0.1791], ["Se", "2a", 0.8158, 0, 0.9294]]}}, "notes_on_the_results": {"notes": ["Through its 4 Se, each Mg shares corners with 5 Mg (Mg–Se–Mg 111 to 113°) and 7 Cd. Through its 4 Se, each Cd shares corners with 7 Mg and 5 Cd (Cd–Se–Cd 107 to 109°).", "Another structure of this formula, one built by analogy in space group P-4m2, lies 1 meV per atom above the crystal, which counts as a tie, and has nearly the same volume.", "No moments survive from a start with parallel spins.", "The band gap is direct, at Γ."]}, "run_times": {"relaxation_and_ground_state": ["The learned potential PET-MAD, first guess at the structure, which DFT may not use (8 atoms): 11 s on 4 vCPUs (Intel Xeon).", "r²SCAN+rVV10 single point, 2 runs (8 atoms): 16 s (48 k-points, spin-polarised) and 37 s (200 k-points) on 4 vCPUs (AMD EPYC).", "r²SCAN+rVV10 relaxation (8 atoms, 48 k-points, 4 steps): 17 s on 4 vCPUs (AMD EPYC).", "r²SCAN+rVV10 single point with band energies (8 atoms, 48 k-points, bands at 97 k-points): 9 s on 16 vCPUs (AMD EPYC).", "r²SCAN+rVV10 single point with band energies (8 atoms, 48 k-points, bands at 5 k-points): 15 s on 4 vCPUs (AMD EPYC).", "Together these used 8.8 vCPU-minutes."]}}